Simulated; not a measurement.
{"formula": "Ba3Cr2O8", "space_group": "R-3m", "property": "relaxed structure and ground state", "method": {"name": "r²SCAN", "program": "dft", "in_general": "The crystal is relaxed with density functional theory in a plane-wave PAW code, using r²SCAN, a meta-GGA functional, with spin. DFT starts from a learned potential's guess (PET-MAD or PET-OMat) where that lies near the starting structure, and from the starting structure too where the guess goes far. A few collinear magnetic orders are tried wherever a moment survives, and the relaxation keeps the starting symmetry unless such an order lowers it. All this is at 0 K, for perfectly ordered crystals, without zero-point energy, spin–orbit coupling, a Hubbard U or long-range dispersion forces."}, "caution": "Some of these results are doubtful; see the notes after them.", "structure": {"cell": {"a": 5.745, "c": 21.393}, "sites": [["Ba", "3a", 0, 0, 0], ["Ba", "6c", 0, 0, 0.206], ["Cr", "6c", 0, 0, 0.407], ["O", "6c", 0, 0, 0.3284], ["O", "18h", 0.1608, 0.8392, 0.5657]], "relaxed_in": "r²SCAN", "starting_structure": "a measured one from the Crystallography Open Database", "before_relaxation": {"space_group": "R-3m", "cell": {"a": 5.745, "c": 21.388}, "sites": [["Ba", "3a", 0, 0, 0], ["Ba", "6c", 0, 0, 0.2059], ["Cr", "6c", 0, 0, 0.407], ["O", "6c", 0, 0, 0.3287], ["O", "18h", 0.1617, 0.8383, 0.5654]]}}, "values": {"volume_Å3_per_atom": 15.68, "density_g_per_cm3": 5.25, "formation_energy_eV_per_atom": -2.727, "cohesive_energy_eV_per_atom": 5.48, "band_gap_eV": 0.17, "least_direct_gap_eV": 0.17, "magnetic_order": "antiferromagnetic", "net_spin_moment_μB_per_formula_unit": 0.0, "largest_atomic_spin_moment_μB": 0.74}, "measured": ["Measured at an unlisted temperature: a = 5.745 Å and c = 21.388 Å (Aczel et al., Acta Crystallographica E, 2007; COD 2216715). The relaxed volume is the same. In the measured cell, the relaxed fractional coordinates put every atom within 0.02 Å of its measured place."], "notes_on_the_results": {"notes": ["Relaxed Ba₃Cr₂O₈: space group R-3m, 13 atoms in the primitive cell, 15.68 Å³ per atom, 5.25 g/cm³", "Neighbours: Ba1 has 12 O (6 at 2.76 and 6 at 3.32 Å). Ba2 has 10 O (1 at 2.62, 3 at 2.83 and 6 at 2.93 Å). Cr has 4 O (1 at 1.68 and 3 at 1.70 Å) [CrO₄ tetrahedron]. O1 has 1 Cr at 1.68 Å and 4 Ba (1 at 2.62 and 3 at 3.32 Å). O2 has 1 Cr at 1.70 Å and 4 Ba (1 at 2.76, 1 at 2.83 and 2 at 2.93 Å). The shortest Ba–Cr distance is 3.51 Å, Ba–Ba 3.72 Å and Cr–Cr 3.98 Å.", "Formation energy: −2.727 eV per atom, from bcc Ba (space group Im-3m), antiferromagnetic bcc Cr (space group Im-3m) and O₂ molecules.", "Magnetism: undecided, since the lowest states are too close to rank with confidence. One has a net moment of 2.0 μB per formula unit, and the results here are for another, which is antiferromagnetic, with no net moment. Spins are opposed in all of the Cr–Cr pairs at 3.98 Å and in none at 4.58 Å. The spins form (001) layers 3.1 to 4.0 Å apart, two up and two down. The moments within atomic spheres, whose radii are about 0.4 of each atom's shortest bond and so grow with it, are Cr ±0.74 μB.", "This is the lowest state found from 24 collinear starts. On one structure close to the final one, rougher runs with fewer k-points give the states these energies in meV per Cr, by the share of Cr–Cr pairs that are opposed: this order (all at 3.98 Å and none at 4.58 Å), −0.7; parallel, 0; all at 3.98 Å and all at 4.58 Å, +0.2; none at 3.98 Å and 1/3 at 4.58 Å, +2.4. With each relaxed and with the full k-points, this state lies 0.6 meV per Cr below parallel spins. The list leaves out further states, from +3.3 up.", "The starting symmetry leaves electrons in a partly filled degenerate level, so strains that split it were tried too, and led to this state. Parallel spins weren't found with the same distortion, so the small difference between the two may hold more than a coupling of the spins, and isn't counted as one.", "That distortion strains the crystal by up to 0.2% and shifts atoms by up to 0.05 Å, which is averaged out in the structure above.", "Band gap (r²SCAN): 0.17 eV, direct. That is in the zone of the magnetic cell, which is twice as large as the crystal's primitive cell and folds its bands."]}, "run_times": {"this_calculation": ["r²SCAN single point, 16 runs: from 4 s (13 atoms, 108 k-points, light settings) to 43 s (13 atoms, 108 k-points, spin-polarised, light settings) on 4 vCPUs, summing to 5.5 min.", "r²SCAN single point, 18 runs (spin-polarised): from 6 s (13 atoms, 108 k-points, light settings) to 41 s (26 atoms, 120 k-points) on 16 vCPUs, summing to 4.5 min.", "r²SCAN relaxation, 5 runs (13 atoms, spin-polarised): from 42 s (196 k-points, 6 steps) to 3.1 min (100 k-points, 14 steps) on 16 vCPUs, summing to 10 min.", "r²SCAN single point with band energies, 2 runs (26 atoms, 120 k-points, spin-polarised): 57 s (bands at 20 k-points) and 63 s (bands at 102 k-points) on 16 vCPUs (AMD EPYC).", "Together these used 4.8 vCPU-hours."]}}